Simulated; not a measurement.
{"formula": "Sc4Au3Ga", "space_group": "R-3m", "property": "plasma frequency and Fermi velocity", "method": {"name": "r²SCAN", "program": "The DFT code and BoltzTraP2 26.3.1", "known_error": "In our tests on 28 metals, its plasma frequencies missed the measured ones by 13% in the median and were mostly too high, most of all in the magnets Fe and FeSn, at 1.7 and 2.6 times the measured."}, "notes": ["BoltzTraP2 interpolated the bands from 1030 irreducible k-points. The sums over the Fermi surface are at 300 K, without spin–orbit coupling. The plasma frequency is Drude's, unscreened. All electrons are taken to have one mean free path λ, which isn't calculated. Correlations that make electrons heavier are left out."], "values": {"plasma_frequency_eV": 4.38, "rms_fermi_velocity_1e5_m_per_s": 4.87, "resistivity_times_mean_free_path_1e-16_ohm_m2": 13.1, "lowest_plasma_frequency_eV": 3.81, "highest_plasma_frequency_eV": 4.64, "resistivity_times_mean_free_path_along_best_axis_1e-16_ohm_m2": 11.8, "resistivity_times_mean_free_path_along_worst_axis_1e-16_ohm_m2": 16.5}, "structure": {"cell": {"a": 4.773, "c": 23.452}, "sites": [["Sc", "6c", 0, 0, 0.1235], ["Sc", "6c", 0, 0, 0.3742], ["Au", "3a", 0, 0, 0], ["Au", "6c", 0, 0, 0.244], ["Ga", "3b", 0, 0, 0.5]], "relaxed_in": "r²SCAN", "starting_structure": "a calculated one from the Alexandria database"}, "ground_state": {"method": "r²SCAN", "program": "dft", "energy_above_hull_meV_per_atom": 10, "magnetic_order": "none"}, "notes_on_the_results": {"notes": ["The plasma frequency is 4.64 eV in the ab plane and 3.81 along c, with a root mean square of 4.38. On their own k-mesh, these sums have 0.60 states per eV and atom at the Fermi level.", "The resistivity times λ is 11.8 × 10⁻¹⁶ Ω m² in the ab plane and 16.5 along c, with a harmonic mean of 13.1."]}, "run_times": {"this_property": ["r²SCAN single point with band energies, 2 runs (8 atoms, 256 k-points): 15 s (bands at 58 k-points) and 21 s (bands at 144 k-points) on 4 vCPUs (AMD EPYC).", "r²SCAN single point with band energies, 5 runs (8 atoms, 256 k-points): from 11 s (bands at 320 k-points) to 19 s (bands at 1,030 k-points) on 16 vCPUs (AMD EPYC), summing to 67 s.", "BoltzTraP2, band interpolation and Boltzmann transport, 4 runs (8 atoms, 6 bands): from 7 s (58 irreducible k-points) to 13 s (1,030 irreducible k-points) on 4 vCPUs (AMD EPYC), summing to 35 s.", "Together these used 23 vCPU-minutes."]}}